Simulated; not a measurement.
{"formula": "EuRh3B2", "space_group": "P6/mmm", "property": "electric field gradients and quadrupole couplings", "method": {"name": "r²SCAN", "program": "dft", "known_error": "In our tests on 74 crystals, none a known magnet or with a U, 83 quadrupole couplings lay typically 10% from the measured ones, but small ones can be far off, and in four salts with nearly degenerate d orbitals Fe's Mössbauer splittings were mostly 1.6 to 3 times too large."}, "notes": ["The gradients are for atoms at rest. Vzz is the tensor's principal value of largest size. A coupling is the size of eQVzz/h, for the isotope's tabulated quadrupole moment Q (Stone, IAEA, INDC(NDS)-0833, 2021).", "Spin–orbit coupling is left out, which can move the gradients at and beside Eu. In our tests it moved some heavy elements' by next to nothing, and Bi's in Bi₂Se₃ by over half.", "We haven't compared a gradient at Eu with measurement, so the known error doesn't cover it.", "The gradients are those of the magnetic state, whose order, uneven filling of the orbitals or slight distortion can give a site a gradient or an asymmetry that the structure's symmetry forbids. Where it makes a site's atoms differ, the largest is given. An NQR line leaves out the hyperfine field of that order, which would split it.", "The remaining notes are on the crystal's structure and ground state.", "r²SCAN puts Eu's filled 4f levels too high, which narrows the gap of a compound of divalent Eu or closes it, and its volume can be 5% too small. It also binds trivalent Eu too weakly, by about 0.6 eV for each Eu atom beyond its usual error, in our test against measurement.", "r²SCAN can choose the wrong magnetic order in a metal."], "caution": "Some of these results are doubtful; see the notes after them.", "values": {"sites": {"Eu": {"Vzz_1e21_V_per_m2": 35.2, "asymmetry": 0.0, "isotope": "151Eu", "quadrupole_coupling_size_MHz": 769, "highest_NQR_line_MHz": 231}, "Rh": {"Vzz_1e21_V_per_m2": -1.6, "asymmetry": 0.57}, "B": {"Vzz_1e21_V_per_m2": 0.15, "asymmetry": 0.0, "Vzz_axis": "along c", "isotope": "11B", "quadrupole_coupling_size_MHz": 0.146, "highest_NQR_line_MHz": 0.073}}}, "structure": {"cell": {"a": 5.609, "c": 2.929}, "sites": [["Eu", "1a", 0, 0, 0], ["Rh", "3g", 0.5, 0, 0.5], ["B", "2c", "1/3", "2/3", 0]], "relaxed_in": "r²SCAN", "starting_structure": "a measured one from the Crystallography Open Database"}, "ground_state": {"method": "r²SCAN", "program": "dft", "energy_above_hull_meV_per_atom": 0, "magnetic_order": "ferromagnetic"}, "notes_on_the_results": {"notes": ["By Löwdin's projections, B's p orbital along the axis of Vzz holds 0.79 electrons, and the two across it 0.84 each on average. These counts move charge from anions to cations, so they compare only between sites with like neighbours, and to about 0.03 electron. In our tests an imbalance of under 0.2 electron followed the gradient poorly.", "At Eu and Rh, a coarser mesh of k-points may change the gradient by up to a quarter, or by 0.04 × 10²¹ V/m² where it is small."]}, "run_times": {"this_property": ["r²SCAN single point with electric field gradients, 2 runs (6 atoms, spin-polarised): 22 s (3,168 k-points) and 34 s (6,300 k-points) on 16 vCPUs (AMD EPYC).", "r²SCAN single point (6 atoms, 1,700 k-points, spin-polarised): 49 s on 4 vCPUs (AMD EPYC).", "Together these used 18 vCPU-minutes."]}}